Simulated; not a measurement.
{"material": "amorphous SiO₂/largely crystalline HfO₂ with an oxide layer of 75% La and 25% Tl", "family": "dipole layers between amorphous silica and largely crystalline hafnia", "design": {"dopant": "Tl", "codopant": "La", "share": 75}, "added_cations_1e14_per_cm2": {"La": 5.44, "Tl": 1.81}, "method": "Learned potentials made this structure. NEP89 quenched the two films, and PET-MAD relaxed them, and then, with every mass set to 25 u, melted the middle of the stack at 5000 K, held it at 3200 K for 4.5 ps, cooled it to 1400 K in 9 ps and then to 100 K, and relaxed it. r²SCAN at 500 eV (PAW, Γ point, dipole correction) then relaxed it for up to 12 steps, towards 0.12 eV/Å. Atoms tagged 0 stayed where the potentials put them, and those tagged 2 moved as one body. The undoped stacks' and crystalline oxides' values were calculated beforehand in the DFT code, with the same PAW files. A threshold shift is the vacuum step of a blank, which is the same stack with a layer of HfO₂, less this stack's.", "check_against_measurements": "This method missed its check: for six elements, differences between mean shifts were 0.32 V off, where 0.25 was allowed and predicting no change gives 0.44. That supports a large change's direction, and not its size. The other quantities are unchecked. No measured shift was compared for Tl.", "limits": "There is no silicon channel, gate metal or fixed charge, and the layer was put at the interface by hand. The potentials have no explicit long-range electrostatics. PET-MAD's energies favour large dipoles more than r²SCAN's do, so it probably exaggerates differences between layers. The slab's free faces can set its gap. The melt's height is fixed by an assumed volume for each oxide, which the added thickness mostly repeats.", "note": "This is one small glass. Its step scatters from glass to glass by 0.6 to 1.2 V, depending on the layer, so only the mean of many is a prediction. A state's shares are as the DFT code divides it among the atoms, and another division would give other shares.", "zero_of_the_shifts": "The blank only adds HfO₂ to HfO₂, which should shift nothing, yet its vacuum step lies 0.26 ± 0.05 V from that of the stack with no layer, for an unknown cause. So the zero of these shifts is unsure by about that much, and those from the blank were mostly more negative than the measured ones.", "threshold_shift_of_all_cells_V": {"mean": -0.825, "standard_error": 0.069, "cells": 127, "mean_from_the_stack_with_no_layer": -0.556}, "r2SCAN": {"vacuum_step_hafnia_less_silica_eV": -2.06, "slab_gap_eV": 3.529, "highest_filled_state_shares": {"O": 0.69, "Si": 0.03, "Hf": 0.0, "La": 0.02, "Tl": 0.25}, "lowest_empty_state_shares": {"O": 0.44, "Si": 0.0, "Hf": 0.56, "La": 0.0, "Tl": 0.0}, "threshold_shift_V": 0.283, "largest_force_left_eV_per_angstrom": 0.725, "dopants": {"La": {"effective_coordination_number": 6.03, "oxygen_bond_angstrom": 2.464, "share_of_its_oxygens_on_Si": 0.5, "share_of_its_oxygens_on_Hf": 0.5}, "Tl": {"effective_coordination_number": 4.22, "oxygen_bond_angstrom": 2.553, "share_of_its_oxygens_on_Si": 0.56, "share_of_its_oxygens_on_Hf": 0.44}}, "Si_O_Si_bridges": 42, "oxygens_on_one_Si": 12, "O_O_bonds": 0}, "structure_from_the_learned_potentials": {"cell_angstrom": [10.5, 10.5, 30.0], "elements": "O O Si O Si Si Si O O O O Si O O O O O O O Si O Si O Si O Si Si O O Si O Si O O O O O Si O O Si O Si Si O O Si O O O O Si Si O O O Si O Si O O O O O O O O Si O Si Si O O O O O Hf O O Hf Hf Hf O O Hf O O O O O Hf O O Hf Hf Hf Hf O O O O O Hf O Hf O O O Hf O O O O O O O Hf Hf Hf Hf Hf O Hf Hf O O O O O O Hf O O Hf O O O Hf O O Hf O O O O La Tl La O La O La O O O O La O La O Tl O", "tags": "101011100100100101101010100100100100001110111010000001001110011101100010112121111111211222211212121111211221211222221111112121111111211112211111111111111111111111", "positions_angstrom": [[3.564, 1.022, 10.002], [4.858, 1.587, 7.75], [4.835, 6.665, 9.618], [4.294, 5.002, 6.828], [0.565, 3.689, 11.552], [4.649, 0.783, 11.196], [9.845, 9.012, 15.877], [9.667, 4.363, 6.233], [8.791, 8.791, 8.376], [0.365, 2.046, 11.501], [9.619, 6.216, 7.896], [8.195, 3.984, 6.854], [3.781, 5.69, 10.307], [8.882, 0.385, 5.281], [7.023, 5.058, 6.497], [9.879, 4.28, 10.548], [2.601, 3.229, 6.017], [3.797, 0.581, 12.598], [8.358, 2.222, 10.731], [2.325, 1.642, 6.118], [9.387, 6.807, 13.333], [7.65, 1.052, 6.127], [8.547, 8.896, 14.82], [9.894, 7.629, 8.632], [5.658, 0.173, 14.428], [5.708, 5.776, 7.085], [1.197, 8.036, 6.357], [2.129, 3.937, 11.207], [0.794, 8.129, 7.954], [0.125, 5.529, 6.802], [5.596, 7.481, 10.768], [8.999, 10.402, 8.382], [2.305, 1.253, 7.721], [2.753, 5.942, 12.815], [0.942, 1.291, 5.375], [7.701, 0.554, 7.679], [5.988, 5.991, 8.673], [3.509, 1.893, 8.627], [7.163, 8.192, 12.732], [6.814, 2.993, 13.143], [3.312, 4.979, 11.677], [0.524, 9.231, 5.504], [5.802, 8.56, 11.928], [4.333, 10.022, 13.819], [5.562, 2.095, 11.024], [8.339, 3.732, 8.45], [8.108, 7.59, 13.924], [3.242, 3.494, 8.637], [4.696, 9.592, 7.193], [5.389, 7.23, 6.424], [7.774, 2.646, 6.074], [4.857, 0.524, 6.492], [4.173, 8.086, 7.101], [7.106, 4.337, 10.862], [3.883, 7.493, 8.595], [3.593, 0.827, 5.508], [8.426, 3.702, 10.068], [7.422, 7.66, 18.232], [6.06, 3.418, 11.788], [1.544, 5.079, 7.462], [6.196, 0.616, 5.594], [9.23, 0.377, 12.592], [5.694, 10.019, 11.167], [10.064, 7.394, 10.191], [0.556, 6.672, 5.736], [9.514, 0.208, 9.903], [9.688, 5.197, 15.707], [10.387, 0.167, 5.861], [2.803, 8.039, 6.24], [2.924, 4.26, 7.232], [9.486, 1.16, 11.224], [10.269, 0.291, 7.472], [4.921, 2.92, 21.571], [8.354, 1.093, 21.856], [6.012, 4.641, 22.895], [4.632, 8.599, 13.05], [1.737, 6.387, 23.872], [5.042, 6.405, 21.104], [0.731, 8.611, 15.126], [1.584, 6.411, 20.066], [8.486, 6.29, 16.951], [2.782, 1.282, 18.072], [9.831, 0.119, 16.035], [8.421, 8.241, 21.865], [9.422, 1.138, 23.65], [7.204, 2.963, 20.256], [1.55, 1.171, 19.918], [6.011, 1.14, 22.902], [8.208, 2.888, 23.996], [3.067, 8.139, 23.833], [6.9, 6.393, 22.277], [2.138, 4.693, 15.987], [2.975, 4.704, 20.104], [1.738, 9.884, 23.875], [3.898, 8.151, 21.952], [6.901, 2.889, 22.277], [1.301, 3.156, 20.359], [8.206, 6.383, 23.992], [7.044, 4.988, 18.116], [1.902, 9.825, 18.234], [0.12, 7.848, 20.148], [1.848, 1.547, 16.304], [9.424, 4.639, 23.637], [4.302, 0.03, 17.476], [6.522, 2.99, 17.716], [3.063, 1.136, 23.823], [10.486, 2.88, 22.933], [4.599, 6.057, 17.569], [6.901, 9.89, 22.28], [8.394, 4.567, 21.919], [2.584, 6.382, 22.041], [8.206, 9.884, 24.002], [10.485, 6.386, 22.936], [10.485, 9.884, 22.945], [6.01, 8.14, 22.904], [0.698, 4.634, 24.709], [3.997, 4.646, 21.97], [4.044, 1.152, 21.983], [5.398, 10.302, 19.163], [8.792, 4.404, 19.809], [3.097, 4.705, 17.68], [2.03, 6.44, 18.169], [9.423, 8.139, 23.645], [8.687, 8.293, 19.766], [3.065, 4.64, 23.821], [7.59, 6.365, 20.353], [4.059, 1.099, 19.863], [2.468, 9.953, 21.977], [6.815, 1.028, 18.374], [4.415, 3.036, 17.692], [5.882, 6.584, 18.997], [4.976, 9.845, 21.373], [0.697, 1.139, 24.719], [8.466, 1.262, 19.687], [9.614, 5.497, 18.367], [2.709, 8.172, 20.279], [9.713, 10.127, 19.547], [1.736, 2.886, 23.87], [0.696, 8.133, 24.717], [7.25, 9.821, 20.21], [1.242, 9.691, 20.09], [9.637, 2.472, 14.675], [8.635, 2.8, 18.176], [2.506, 2.866, 21.996], [9.615, 7.989, 17.102], [0.008, 3.192, 16.65], [4.502, 2.745, 14.794], [3.286, 8.418, 17.081], [7.459, 6.544, 15.024], [1.098, 0.514, 14.399], [9.87, 2.64, 20.239], [8.547, 4.448, 13.801], [3.136, 9.772, 14.853], [0.287, 4.919, 20.569], [4.973, 8.365, 18.867], [4.697, 4.229, 12.184], [7.848, 0.929, 14.517], [0.281, 4.346, 12.994], [1.116, 6.173, 14.35], [1.765, 3.203, 18.396], [0.666, 8.576, 11.605], [6.878, 2.838, 15.868]]}, "structure_after_r2SCAN": {"cell_angstrom": [10.5, 10.5, 30.0], "elements": "O O Si O Si Si Si O O O O Si O O O O O O O Si O Si O Si O Si Si O O Si O Si O O O O O Si O O Si O Si Si O O Si O O O O Si Si O O O Si O Si O O O O O O O O Si O Si Si O O O O O Hf O O Hf Hf Hf O O Hf O O O O O Hf O O Hf Hf Hf Hf O O O O O Hf O Hf O O O Hf O O O O O O O Hf Hf Hf Hf Hf O Hf Hf O O O O O O Hf O O Hf O O O Hf O O Hf O O O O La Tl La O La O La O O O O La O La O Tl O", "tags": "101011100100100101101010100100100100001110111010000001001110011101100010112121111111211222211212121111211221211222221111112121111111211112211111111111111111111111", "positions_angstrom": [[3.465, 1.03, 9.988], [4.858, 1.587, 7.75], [4.844, 6.69, 9.617], [4.294, 5.002, 6.828], [0.53, 3.77, 11.568], [4.654, 0.948, 11.076], [9.754, 9.292, 15.956], [9.667, 4.363, 6.233], [8.791, 8.791, 8.376], [0.28, 2.11, 11.614], [9.619, 6.216, 7.896], [8.195, 3.984, 6.854], [3.797, 5.677, 10.263], [8.882, 0.385, 5.281], [7.023, 5.058, 6.497], [9.895, 4.309, 10.498], [2.601, 3.229, 6.017], [3.937, 0.952, 12.542], [8.322, 2.279, 10.668], [2.325, 1.642, 6.118], [9.197, 7.093, 13.047], [7.65, 1.052, 6.127], [8.389, 8.65, 15.133], [9.894, 7.629, 8.632], [5.499, 0.183, 14.552], [5.708, 5.776, 7.085], [1.197, 8.036, 6.357], [2.109, 3.947, 11.245], [0.794, 8.129, 7.954], [0.125, 5.529, 6.802], [5.556, 7.543, 10.794], [8.999, 10.402, 8.382], [2.305, 1.253, 7.721], [2.778, 6.018, 12.756], [0.942, 1.291, 5.375], [7.701, 0.554, 7.679], [5.988, 5.991, 8.673], [3.509, 1.893, 8.627], [7.02, 8.614, 12.735], [6.768, 2.882, 12.94], [3.3, 5.019, 11.641], [0.524, 9.231, 5.504], [5.665, 8.756, 11.847], [4.188, 10.285, 13.727], [5.518, 2.264, 10.688], [8.339, 3.732, 8.45], [7.921, 7.74, 13.774], [3.242, 3.494, 8.637], [4.696, 9.592, 7.193], [5.389, 7.23, 6.424], [7.774, 2.646, 6.074], [4.857, 0.524, 6.492], [4.173, 8.086, 7.101], [7.142, 4.44, 10.868], [3.883, 7.493, 8.595], [3.593, 0.827, 5.508], [8.43, 3.769, 10.047], [7.093, 8.298, 17.76], [6.027, 3.454, 11.646], [1.544, 5.079, 7.462], [6.196, 0.616, 5.594], [9.074, 0.512, 12.648], [5.646, 10.161, 11.003], [10.067, 7.39, 10.187], [0.556, 6.672, 5.736], [9.49, 0.233, 9.935], [9.49, 5.766, 15.419], [10.387, 0.167, 5.861], [2.803, 8.039, 6.24], [2.924, 4.26, 7.232], [9.398, 1.223, 11.244], [10.269, 0.291, 7.472], [4.661, 3.606, 21.22], [8.083, 1.774, 21.51], [5.748, 5.324, 22.542], [4.417, 8.876, 12.883], [1.473, 7.071, 23.519], [4.773, 7.074, 20.773], [0.633, 8.81, 15.279], [1.286, 7.078, 19.768], [8.199, 6.892, 16.602], [2.406, 1.805, 17.815], [9.571, 0.383, 15.785], [8.142, 8.918, 21.538], [9.158, 1.822, 23.296], [6.924, 3.629, 19.906], [1.25, 1.796, 19.723], [5.747, 1.824, 22.549], [7.944, 3.572, 23.643], [2.803, 8.822, 23.48], [6.636, 7.077, 21.924], [1.919, 5.202, 15.772], [2.705, 5.369, 19.777], [1.474, 10.568, 23.522], [3.642, 8.831, 21.594], [6.637, 3.573, 21.924], [1.013, 3.79, 20.066], [7.942, 7.066, 23.639], [6.782, 5.655, 17.694], [1.533, 10.449, 17.982], [-0.173, 8.5, 19.96], [1.534, 2.084, 16.027], [9.16, 5.322, 23.284], [3.953, 0.655, 17.18], [6.297, 3.647, 17.354], [2.799, 1.82, 23.47], [10.222, 3.564, 22.58], [4.281, 6.766, 17.255], [6.637, 10.574, 21.927], [8.116, 5.253, 21.573], [2.318, 7.054, 21.703], [7.942, 10.568, 23.649], [10.221, 7.07, 22.583], [10.221, 10.568, 22.592], [5.746, 8.824, 22.55], [0.434, 5.317, 24.356], [3.74, 5.33, 21.632], [3.78, 1.842, 21.633], [5.107, 10.969, 18.808], [8.528, 5.046, 19.474], [2.878, 5.321, 17.462], [1.708, 7.045, 17.879], [9.159, 8.822, 23.292], [8.458, 8.953, 19.288], [2.801, 5.324, 23.468], [7.323, 7.056, 19.971], [3.776, 1.784, 19.522], [2.214, 10.607, 21.65], [6.536, 1.671, 17.997], [4.242, 3.774, 17.368], [5.613, 7.266, 18.638], [4.704, 10.542, 21.037], [0.433, 1.822, 24.366], [8.18, 1.906, 19.35], [9.324, 6.07, 17.992], [2.425, 8.832, 19.936], [9.444, 10.804, 19.25], [1.472, 3.569, 23.517], [0.432, 8.817, 24.364], [6.978, 10.476, 19.838], [0.923, 10.32, 19.869], [9.368, 2.781, 14.592], [8.374, 3.426, 17.845], [2.255, 3.558, 21.669], [9.485, 8.601, 17.401], [-0.182, 3.832, 16.416], [4.053, 3.182, 14.653], [2.916, 8.957, 16.803], [7.106, 6.577, 14.617], [0.738, 0.96, 14.184], [9.589, 3.283, 19.901], [8.298, 4.658, 13.6], [2.838, 10.157, 14.588], [-0.001, 5.56, 20.235], [4.714, 9.025, 18.626], [4.696, 4.262, 12.144], [7.548, 1.218, 14.571], [0.189, 4.505, 12.953], [0.96, 6.522, 14.056], [1.552, 3.773, 18.134], [0.473, 8.807, 11.508], [6.648, 3.39, 15.517]]}, "run_times": ["melt and quench of 2 cells with the learned potential PET-MAD, 64 runs (162 atoms): 4,202 to 8,250 s each on 4 vCPUs (AMD EPYC).", "r²SCAN relaxation, 127 runs (162 atoms): 141 to 1,299 s each on 16 vCPUs (AMD EPYC, Intel Xeon).", "HSE06 single point, 4 runs (162 atoms): 503 to 770 s each on 16 vCPUs (AMD EPYC, Intel Xeon)."]}